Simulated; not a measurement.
{"formula": "La2Pd2Ag", "space_group": "P4/mbm", "property": "relaxed structure and formation energy", "method": {"name": "r²SCAN", "program": "dft", "known_error": "On alloys and other crystals with few anions or none in our tests, it missed measured formation enthalpies by 0.05 eV per atom and volumes by 1.5% on average. Its competing phases and elements may have used any of our builds. Put on one zero, their energies agreed within 0.13 meV per atom in nine of ten, but about one magnetic run in fifty ended in another state."}, "notes": ["A learned potential took the relaxation's first steps, and DFT finished it. No distortion of lower symmetry was looked for, except any that an order of spins or orbitals brings, so the crystal may be unstable against one.", "The hull is built from a list of measured and predicted phases of these elements, in the same method. Most of those were relaxed by a learned potential and then loosely by DFT, which in a few left the potential's cell as it was.", "In our tests the cohesive energies of 22 transition metals missed by 0.4 eV per atom on average, and a compound carries its elements' errors in proportion.", "The states at the Fermi level are averaged over about 0.1 eV.", "The formation energy is relative to double hcp La, fcc Pd (ferromagnetic in r²SCAN, unlike the real metal; the moments lower that metal by about 10 meV per Pd atom) and fcc Ag.", "Our list of phases has no other structure of this formula, so none was compared."], "values": {"formation_energy_eV_per_atom": -0.709, "energy_above_hull_meV_per_atom": 10, "cohesive_energy_eV_per_atom": 4.5, "band_gap_eV": 0.0, "states_at_fermi_level_per_eV_per_atom": 0.74, "unenhanced_sommerfeld_coefficient_mJ_per_K2_per_mol_of_atoms": 1.74, "density_g_per_cm3": 8.21, "volume_Å3_per_atom": 24.22, "magnetic_order": "none", "dimensions_of_bonding": 3, "is_polar": false, "nearest_neighbours_Å": {"Pd–Pd": 2.85, "La–Pd": 2.94, "Pd–Ag": 3.09}, "neighbours": {"La": "6 Pd (2 at 2.94 and 4 at 3.11 Å), 4 Ag at 3.50 Å and 3 La (1 at 3.88 and 2 at 3.93 Å)", "Pd": "1 Pd at 2.85 Å, 6 La (2 at 2.94 and 4 at 3.11 Å) and 2 Ag at 3.09 Å", "Ag": "4 Pd at 3.09 Å and 8 La at 3.50 Å"}, "shortest_distances_of_other_pairs_Å": {"Ag–Ag": 3.93}, "lowest_mixture_of_other_formulas": [{"formula": "LaPdAg", "space_group": "Pnma", "share_of_atoms": 0.6, "formation_energy_eV_per_atom": -0.636, "structure_is_by_analogy": true}, {"formula": "LaPd", "space_group": "Cmcm", "share_of_atoms": 0.4, "formation_energy_eV_per_atom": -0.844, "structure_is_from": "the Materials Project"}], "energy_above_that_mixture_meV_per_atom": 10}, "structure": {"cell": {"a": 7.849, "c": 3.931}, "sites": [["La", "4g", 0.1749, 0.6749, 0], ["Pd", "4h", 0.3714, 0.8714, 0.5], ["Ag", "2b", 0, 0, 0.5]], "relaxed_in": "r²SCAN", "before_relaxation": {"source": "a calculated one from the Alexandria database", "space_group": "P4/mbm", "cell": {"a": 7.857, "c": 3.976}, "sites": [["La", "4g", 0.1739, 0.6739, 0], ["Pd", "4h", 0.3709, 0.8709, 0.5], ["Ag", "2b", 0, 0, 0.5]]}}, "notes_on_the_results": {"notes": ["The relaxed crystal is itself among the listed phases, one from OQMD.", "No lower state came from starting with parallel or opposed spins."]}, "run_times": {"relaxation_and_ground_state": ["The learned potential PET-MAD, first guess at the structure, which DFT may not use (10 atoms): 8 s on 4 vCPUs (AMD EPYC).", "r²SCAN single point, 14 runs (10 atoms): from 12 s (160 k-points, light settings) to 46 s (160 k-points, spin-polarised, light settings) on 4 vCPUs (AMD EPYC), summing to 6.4 min.", "r²SCAN single point, 3 runs (20 atoms, 96 k-points, spin-polarised, light settings): 17 to 25 s each on 16 vCPUs (AMD EPYC), summing to 62 s.", "r²SCAN relaxation (10 atoms, 160 k-points, 4 steps): 8 s on 16 vCPUs (AMD EPYC).", "r²SCAN single point with band energies (10 atoms, 180 k-points, bands at 118 k-points): 16 s on 16 vCPUs (AMD EPYC).", "Together these used 49 vCPU-minutes."]}}